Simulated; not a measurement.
{"formula": "SrCa2F6", "space_group": "I4/mmm", "property": "Seebeck coefficient against doping and temperature", "of": {"carriers": "electrons"}, "method": {"name": "Boltzmann equation at a constant relaxation time, on r²SCAN's bands with spin–orbit coupling", "program": "The DFT code and BoltzTraP2 26.3.1", "known_error": "In our only tests with gaps over 1 eV in r²SCAN, on three oxides and TiCoSb, whose gaps reach 2.2 eV, it fell short of all 14 measured coefficients, typically by a third. Our checks add no k-points between the lines that a note describes, so a value can occasionally be off by several times what they show, above all where many bands cross near an edge, as in a supercell."}, "notes": ["Each mass is that of one parabolic band with as many electrons and the same conductivity or Seebeck coefficient.", "The values without an axis are for grains of all orientations side by side.", "While one sign of carrier conducts, the coefficient depends on how the relaxation time changes with energy, and not on its length. The second set of values has scattering in proportion to the density of states, which in doped crystals missed measurements by more, nearly always falling short, and sometimes had the wrong sign.", "The highest power factor is sought among the dopings of 10¹⁷ to 10²¹ per cm³ that give the coefficient the carriers' own sign, and leave the Fermi level within 0.5 eV of the gap.", "Doping only moves the Fermi level in the static crystal's bands, which is crude at 10²¹ per cm³. Phonon drag and polarons are left out, and whether the crystal can be so doped or so heated isn't calculated.", "The remaining notes are on the crystal's structure and ground state.", "The gap of a halide in r²SCAN is typically 25 to 35% too narrow, by our tests."], "caution": "Some of these results are doubtful; see the notes after them.", "structure": {"cell": {"a": 3.923, "c": 16.751}, "sites": [["Sr", "2a", 0, 0, 0], ["Ca", "4e", 0, 0, 0.3302], ["F", "4d", 0, 0.5, 0.25], ["F", "8g", 0, 0.5, 0.0892]], "relaxed_in": "r²SCAN", "starting_structure": "a calculated one from the Alexandria database"}, "values": {"net_doping_per_cm3": [1e+18, 1e+19, 1e+20, 1e+21], "seebeck_coefficient_microvolt_per_K": {"300 K": [-427, -234, -80, null], "600 K": [-517, -320, -141, null], "900 K": [-570, -372, -185, -52]}, "seebeck_coefficient_with_scattering_by_density_of_states_microvolt_per_K": {"300 K": [-382, -192, -53, null], "600 K": [-469, -273, -100, null], "900 K": [-518, -321, -137, -7]}, "seebeck_coefficient_by_axis_microvolt_per_K": {"a": {"300 K": [-427, -235, -81, null], "600 K": [-518, -322, -144, null], "900 K": [-574, -376, -190, -64]}, "c": {"300 K": [-426, -233, -78, null], "600 K": [-513, -317, -136, null], "900 K": [-560, -362, -172, 1]}}, "conductivity_over_relaxation_time_1e18_per_ohm_m_s": {"300 K": [0.046, 0.46, 4.5, null], "600 K": [0.045, 0.45, 4.3, null], "900 K": [0.043, 0.43, 4.2, 30]}, "conductivity_over_relaxation_time_by_axis_1e18_per_ohm_m_s": {"a": {"300 K": [0.048, 0.48, 4.7, null], "600 K": [0.047, 0.47, 4.6, null], "900 K": [0.045, 0.45, 4.4, 36]}, "c": {"300 K": [0.043, 0.43, 4.1, null], "600 K": [0.041, 0.41, 3.9, null], "900 K": [0.038, 0.38, 3.6, 17]}}, "fermi_level_above_the_conduction_band_bottom_eV": {"300 K": [-0.06, 0.0, 0.12, null], "600 K": [-0.18, -0.06, 0.11, null], "900 K": [-0.32, -0.14, 0.07, 0.5]}, "conductivity_mass_in_electron_masses": {"300 K": [0.61, 0.61, 0.63, null], "600 K": [0.63, 0.63, 0.65, null], "900 K": [0.66, 0.66, 0.68, 0.94]}, "seebeck_mass_in_electron_masses": {"300 K": [0.6, 0.6, 0.6, null], "600 K": [0.6, 0.6, 0.6, null], "900 K": [0.6, 0.6, 0.6, 0.58]}, "highest_power_factor_over_relaxation_time_1e10_W_per_m_K2_s": {"300 K": 3.2, "600 K": 8.6, "900 K": 15}, "doping_at_that_power_factor_per_cm3": {"300 K": 4e+19, "600 K": 1e+20, "900 K": 2e+20}, "seebeck_coefficient_at_that_power_factor_microvolt_per_K": {"300 K": -130, "600 K": -136, "900 K": -146}, "gap_of_these_bands_eV": 7.72}, "ground_state": {"method": "r²SCAN", "program": "dft", "energy_above_hull_meV_per_atom": 14, "magnetic_order": "none"}, "notes_on_the_results": {"notes": ["The bands have a gap of 7.72 eV, against a gap of 7.72 eV without spin–orbit coupling.", "Within 0.3 eV of their bottom, the conduction bands have minima at Γ (one valley).", "The sums count the calculated bands' states within 1.2 eV of the band edges, with BoltzTraP2's limit on the Fermi function's argument (fd._FD_XMAX) set to 60. For the second set, our script finds the mean squared velocity at each energy in bins of 0.005 meV, on up to eight randomly shifted k-meshes.", "BoltzTraP2 interpolated the bands from 385 k-points that symmetry leaves distinct, and misses further points near the edges by about 1 meV. The crystal's lattice planes lie up to 8.4 Å apart, so each k-point near a band edge was put on a line of 16 across the zone, at right angles to those planes. As a check, the sums were repeated with lines of half as many, and with a Fourier series that is smoother from one line to the next, each time with other random shifts. That changes the given tables of Seebeck coefficients and conductivities by 1% or less, with a coefficient's size taken as at least 86 μV/K and at most 500.", "A null Seebeck coefficient at one doping is where the Fermi level would lie over 0.5 eV beyond the gap, which wasn't calculated."]}, "run_times": {"this_property": ["r²SCAN+SOC single point with band energies, 2 runs (9 atoms, 64 k-points): 10 s (bands at 48 k-points) and 13 s (bands at 113 k-points) on 16 vCPUs (AMD EPYC).", "r²SCAN+SOC single point with band energies (9 atoms, 64 k-points, bands at 3 k-points): 6 s on 4 vCPUs (AMD EPYC).", "r²SCAN+SOC single point with band energies, 2 runs (9 atoms, 64 k-points): 69 s (bands at 133 k-points) and 1.8 min (bands at 134 k-points) on 4 vCPUs (Intel Xeon).", "BoltzTraP2, band interpolation and Boltzmann transport, 3 runs (9 atoms, 13 bands): from 41 s (385 irreducible k-points) to 46 s (210 irreducible k-points) on 4 vCPUs (AMD EPYC), summing to 2.2 min.", "BoltzTraP2, band interpolation and search for valleys (9 atoms, 13 bands, 124 irreducible k-points): 5 s on 4 vCPUs (AMD EPYC).", "Together these used 28 vCPU-minutes."]}}